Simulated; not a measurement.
{"formula": "C9H9NO3", "space_group": "P-1", "property": "refractive index and optical absorption", "method": {"name": "r²SCAN+rVV10 by independent particles, moved to HSE06's gap, without excitons, local fields, phonons or spin–orbit coupling", "program": "dft", "known_error": "In our tests on three crystals of molecules or rare-gas atoms the refractive index was 6 to 9% too high, partly because their relaxed cells are denser than the measured ones."}, "notes": ["Local fields, which are strong in a molecule or a molecular ion, would lower the index most along its bonds, and can halve the birefringence, though they hardly changed a carbonate's.", "The onsets rest on HSE06's gap, which is too narrow in such crystals, and leave out excitons, which lower a real edge and so take back much of that error, or reverse it. In our two tests, that gap lay 0.3 and 0.4 eV above the measured edge of absorption.", "Coordinates of k are in the reciprocal axes of the conventional cell."], "caution": "The crystal's structure or ground state is in some doubt; see the notes after the results.", "structure": {"cell": {"a": 5.546, "b": 8.226, "c": 9.309, "alpha": 105.48, "beta": 90.8, "gamma": 98.91}, "sites": [["C", "2i", 0.0114, 0.3532, 0.1948], ["C", "2i", 0.0716, 0.1879, 0.9429], ["C", "2i", 0.1371, 0.7611, 0.109], ["C", "2i", 0.1406, 0.2466, 0.0961], ["C", "2i", 0.1814, 0.0188, 0.697], ["C", "2i", 0.1939, 0.5967, 0.8591], ["C", "2i", 0.214, 0.0783, 0.8471], ["C", "2i", 0.2661, 0.4286, 0.618], ["C", "2i", 0.2673, 0.6558, 0.0118], ["H", "2i", 0.0428, 0.0448, 0.6275], ["H", "2i", 0.0714, 0.397, 0.3118], ["H", "2i", 0.0798, 0.3572, 0.5986], ["H", "2i", 0.1979, 0.8055, 0.2261], ["H", "2i", 0.2831, 0.5347, 0.5667], ["H", "2i", 0.2987, 0.2071, 0.1381], ["H", "2i", 0.3618, 0.0383, 0.8998], ["H", "2i", 0.3947, 0.3436, 0.5724], ["H", "2i", 0.4256, 0.6153, 0.0522], ["O", "2i", 0.2811, 0.848, 0.4794], ["O", "2i", 0.3312, 0.4921, 0.7745], ["O", "2i", 0.5035, 0.1372, 0.3195], ["N", "2i", 0.3293, 0.9052, 0.6167]], "relaxed_in": "r²SCAN+rVV10", "starting_structure": "a measured one from the Crystallography Open Database"}, "values": {"refractive_index_at_long_wavelengths": 2.01, "electronic_permittivity": 4.04, "refractive_index_at_589_nm": 2.36, "refractive_index_at_589_nm_by_polarisation": {"at 39° from b": 1.52, "at 45° from a": 1.92, "at 52° from c": 3.28}, "birefringence_at_long_wavelengths": 1.046, "birefringence_at_589_nm": 1.758, "abbe_number": null, "onset_of_direct_absorption_at_1_per_μm_eV": 2.55, "onset_above_band_gap_eV": 0.05, "onset_of_direct_absorption_at_10_per_μm_eV": 2.67, "direct_absorption_at_589_nm_per_μm": 0, "efficiency_of_an_ideal_solar_cell_0.5_μm_thick_by_direct_absorption_percent": 11.0}, "ground_state": {"method": "r²SCAN+rVV10", "program": "dft", "energy_above_hull_meV_per_atom": 374, "magnetic_order": "none"}, "notes_on_the_results": {"notes": ["Every transition is moved up by 0.64 eV, which makes the least direct gap 2.53 eV, as in HSE06. The band gap in HSE06 is 2.50 eV, and without phonons nothing is absorbed between the two.", "The transition across r²SCAN+rVV10's least direct gap, at the zone-boundary point k = (0.5, 0, −0.5), is forbidden or nearly so: its Kane energy 2|p|²/m is under 0.01 eV. The first transition at that point whose mean Kane energy is 1 eV or more lies 0.26 eV higher.", "Some polarisation reaches 1 per μm at 2.54 eV, and at 2.78 eV all of them do, a spread of 0.25 eV. The first polarisation lies at 48° from c and the last at 32° from a, 87° apart.", "Up to 10 eV, the mean ε₂, smoothed by 0.1 eV, has 5 peaks, of which the lowest in energy and the most prominent are 16 at 2.9 eV, 2.6 at 5.1 eV, 2.1 at 6.1 eV and 1.1 at 8.1 eV.", "The mean index rises by 0.8172 from 656 to 486 nm, for an Abbe number of 1.7, which doesn't count, since the crystal absorbs at or near those wavelengths.", "Sunlight (AM1.5G) offers 6.2 mA/cm² above the band gap of 2.50 eV, of which a film 500 nm thick on a mirror, with no reflection at its front, absorbs 5.4. With only the radiative loss of a perfect absorber with that gap, a film's efficiency would be 11.0%.", "The remaining notes are on the crystal's structure and ground state.", "Its volume ends 5% smaller than in the measured structure from which it began. The calculation leaves out thermal and zero-point expansion.", "In our tests on crystals of molecules, so narrow a gap in r²SCAN+rVV10 was typically 25 to 40% narrower than HSE06's, which may itself be too narrow."]}, "run_times": {"this_property": ["HSE06 single point with band energies (44 atoms, 24 k-points, bands at 5 k-points): 28 s on 16 vCPUs (AMD EPYC).", "r²SCAN+rVV10 single point with independent-particle optics (44 atoms, 45 k-points, 170 bands, k·p interpolation between the k-points): 26 s on 16 vCPUs (AMD EPYC).", "r²SCAN+rVV10 single point with independent-particle optics (44 atoms, 45 k-points, 1 k-point for the optics, 57 empty bands): 18 s on 16 vCPUs (AMD EPYC).", "Together these used 19 vCPU-minutes."]}}